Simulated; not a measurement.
{"formula": "Ba2NiPuO6", "space_group": "Fm-3m", "property": "electric field gradients and quadrupole couplings", "method": {"name": "r²SCAN+U (U = 2.4 eV on Ni and 1 eV on Pu)", "program": "our DFT code", "known_error": "In our tests on 74 crystals, none a known magnet or with a U, 83 quadrupole couplings lay typically 10% from the measured ones, but small ones can be far off, and in four salts with nearly degenerate d orbitals Fe's Mössbauer splittings were mostly 1.6 to 3 times too large."}, "notes": ["The gradients are for atoms at rest. Vzz is the tensor's principal value of largest size. A coupling is the size of eQVzz/h, for the isotope's tabulated quadrupole moment Q (Stone, IAEA, INDC(NDS)-0833, 2021).", "Spin–orbit coupling is left out, which can move the gradients at and beside Pu. In our tests it moved some heavy elements' by next to nothing, and Bi's in Bi₂Se₃ by over half.", "The gradient at Ni is less sure than the known error says. In our repeats of gradients over 0.3 × 10²¹ V/m² that passed our other checks, our DFT code's and VASP's sizes differed by over a quarter at 17 of 48 sites of Ni and 12 of 44 of Ir, against 4% of all others.", "The gradients are those of the magnetic state, whose order, uneven filling of the orbitals or slight distortion can give a site a gradient or an asymmetry that the structure's symmetry forbids. Where it makes a site's atoms differ, the largest is given. An NQR line leaves out the hyperfine field of that order, which would split it.", "The remaining notes are on the crystal's structure and ground state.", "In our tests on oxides, the gap in r²SCAN with a U missed measured ones by 0.5 eV on average, and was about as often too wide as too narrow.", "r²SCAN+U can choose the wrong magnetic order, or give one to a crystal that really has none."], "caution": "The crystal's structure or ground state is in some doubt; see the notes after the results.", "values": {"sites": {"Ba": {"Vzz_1e21_V_per_m2": 0.97, "asymmetry": 0.0, "isotope": "137Ba", "quadrupole_coupling_size_MHz": 5.53, "highest_NQR_line_MHz": 2.77}, "Ni": {"Vzz_1e21_V_per_m2": 0.2, "asymmetry": 0.0, "isotope": "61Ni", "quadrupole_coupling_size_MHz": 0.799, "highest_NQR_line_MHz": 0.399}, "Pu": {"Vzz_1e21_V_per_m2": null}, "O": {"Vzz_1e21_V_per_m2": 5.86, "asymmetry": 0.31, "Vzz_axis": "along ⟨100⟩ (along its bonds to Ni and Pu)", "isotope": "17O", "quadrupole_coupling_size_MHz": 3.63, "highest_NQR_line_MHz": 1.07}}}, "structure": {"cell": {"a": 8.292}, "sites": [["Ba", "8c", 0.25, 0.25, 0.25], ["Ni", "4a", 0, 0, 0], ["Pu", "4b", 0.5, 0.5, 0.5], ["O", "24e", 0.2502, 0, 0]], "relaxed_in": "r²SCAN+U (U = 2.4 eV on Ni and 1 eV on Pu)", "starting_structure": "a calculated one from the Alexandria database"}, "ground_state": {"method": "r²SCAN+U", "program": "our DFT code", "energy_above_hull_meV_per_atom": 0, "magnetic_order": "ferromagnetic"}, "notes_on_the_results": {"notes": ["In 10²¹ V/m², Vzz comes out as +7.67 (asymmetry 0.00) at Pu. That isn't given as a value, since the f shell may be partly filled, and this calculation can't be relied on for which of its orbitals are filled.", "By Löwdin's projections, O's p orbital along the axis of Vzz holds 1.53 electrons, and the two across it 1.66 each on average. These counts move charge from anions to cations, so they compare only between sites with like neighbours, and to about 0.03 electron. In our tests an imbalance of under 0.2 electron followed the gradient poorly.", "The remaining notes are on the crystal's structure and ground state.", "The ground state's moments on plutonium are the spins alone, without the orbital moments that spin–orbit coupling brings. The real moments on plutonium, and their order, may be quite different, or they may vanish.", "An order of the f orbitals strains the crystal by up to 0.5%, which is averaged out in the structure that is given.", "The electrons with a U may settle in several states, and this is the lowest that a search found in this cell."]}, "run_times": {"this_property": ["Our DFT code, r²SCAN+U single point with electric field gradients (10 atoms, 8×8×8 k-mesh, spin-polarised): 65 s on 4 vCPUs (Intel Xeon).", "Our DFT code, r²SCAN+U single point (10 atoms, 8×8×8 k-mesh, spin-polarised): 82 s on 4 vCPUs (Intel Xeon).", "Together these used 9.8 vCPU-minutes."]}}